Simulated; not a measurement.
{"formula": "La2Zn3GaGe4", "space_group": "P-4m2", "property": "optical response and colour of a metal", "method": {"name": "r²SCAN", "program": "our DFT code", "known_error": "In our tests on 21 metals, its reflectance near 633 nm missed the measured one by 4 percentage points in the median, but by 19 to 28 in copper, TiN and AuAl₂, and in an earlier test by 38 in VN."}, "notes": ["The spectrum is that of independent particles, without local fields or spin–orbit coupling. The free electrons' damping isn't calculated, but taken as 0.1 eV. The transitions between bands are smeared by 0.1 eV, and their lifetimes, which would smooth peaks and dips, are left out.", "A reflectance is a flat surface's at normal incidence, and the colour is that of its mirror reflection in daylight. They and ε are means over polarisations. The film is free-standing and has that mean ε, and the sunlight is AM1.5G. The sphere is far smaller than the wavelength, and a value for a range is a mean over photon energy.", "r²SCAN misplaces the f levels of La, so the transitions from or to them are unreliable.", "The lowest plasmon is taken as the first energy at which ε₁ rises through zero with an ε₂ under 2, or under 5 if that zero is sharp. The strongest peak of energy loss can lie far higher. Over 8 eV ε₁ often grazes zero, so the plasmon can be many eV wide, and another zero could have counted. Its energy hasn't been tested against measurement."], "values": {"unscreened_plasma_energy_of_free_electrons_eV": 5.06, "least_unscreened_plasma_energy_over_polarisations_eV": 1.85, "polarisation_of_plasmon_and_onset": "across c", "lowest_plasmon_eV": 14.01, "interband_onset_eV": null, "reflectance_percent": {"450 nm": 60, "550 nm": 62, "633 nm": 61, "650 nm": 61}, "permittivity_at_633_nm": {"ε1": -0.45, "ε2": 30}, "interband_ε2": {"0.5 eV": 29, "0.75 eV": 37, "1 eV": 38, "1.25 eV": 32, "1.5 eV": 31, "2 eV": 30, "3 eV": 18, "5 eV": 6.5}, "plasmonic_quality_−ε1/ε2_at_633_nm": 0.01, "colour_CIELAB": {"L*": 83, "a*": -1, "b*": 2, "C*": 2}, "sunlight_absorbed_by_an_opaque_piece_percent": 36, "daylight_through_a_10_nm_film_percent": 15, "width_of_hyperbolic_range_eV": 0.16, "absorption_of_a_small_sphere_in_water_um2_per_um3": {"400 to 700 nm": 11, "700 to 1350 nm": 3.8}, "mean_interband_ε2_from_800_to_2500_nm": 34}, "structure": {"cell": {"a": 4.58, "c": 9.668}, "sites": [["La", "2g", 0, 0.5, 0.2567], ["Zn", "1a", 0, 0, 0], ["Zn", "2g", 0, 0.5, 0.6208], ["Ga", "1b", 0.5, 0.5, 0], ["Ge", "1c", 0.5, 0.5, 0.5], ["Ge", "1d", 0, 0, 0.5], ["Ge", "2g", 0, 0.5, 0.8738]], "relaxed_in": "r²SCAN", "starting_structure": "a calculated one from the Alexandria database"}, "ground_state": {"method": "r²SCAN", "program": "our DFT code", "energy_above_hull_meV_per_atom": 74, "magnetic_order": "none"}, "repeats": [{"of": "a metal's optical spectrum", "report": ["Where the record gives no value, any figure that this repeat has for it isn't a value either.", "Optical spectrum by independent particles, in VASP with r²SCAN, on the structure that r²SCAN relaxed in our DFT code, without local fields or spin–orbit coupling. It takes from our DFT code what the highest bands add to ε₁. The free electrons' damping isn't calculated, but taken as 0.1 eV. VASP smears the transitions by 0.25 eV, against 0.1 in our DFT code, so more of the lowest ones' absorption can show at 0.5 eV.", "The free electrons' plasma energy is 5.15 eV (6.2 across c and 1.7 along c). The plasmon is given for light polarised across c, where the crystal conducts best. With the other transitions, the lowest plasmon lies at 14.01 eV, where that polarisation's ε₁ rises through zero and ε₂, with the free electrons' part, is 0.34.", "The transitions between bands give a mean ε₂ of 46 at 0.5 eV, 36 at 1 eV, 28 at 2 eV, 18 at 3 eV and 6.7 at 5 eV. For light polarised across c, their ε₂ is already over 1 at 0.3 eV, the lowest energy that is looked at, so no onset is given. A clear window, in which it stays under 1 just above the plasmon, is looked for only where the plasmon lies under 5 eV.", "At 633 nm (1.96 eV) the mean ε is −1.2 + 29i, so that −ε₁/ε₂ is 0.04, and a flat surface reflects 61%, as a mean over polarisations. By axis, ε is −6.3 + 27i across c and 8.8 + 33i along c. By axis it reflects 63% across c and 58% along c, a contrast of 5 points.", "It reflects 60% at 450 nm, 62% at 550 nm and 61% at 650 nm. In daylight that is a lightness L* of 83, with a* = −1 (red is positive and green negative) and b* = 1 (yellow is positive and blue negative), for a chroma of 1.", "An opaque piece absorbs 36% of sunlight (AM1.5G), and a free film 10 nm thick, with its ε averaged over directions, would pass 16% of daylight.", "A sphere of it in water, far smaller than the wavelength, has a cross-section for absorption, in μm² for each μm³, of 11 from 400 to 700 nm and 3.8 from 700 to 1350 nm, as means over photon energy. It has no strong, clear peak between 0.5 and 5 eV, but rises to 72 by 5 eV. The sphere's plasmon needs ε₁ near −3.5 and a small ε₂.", "From 800 to 2500 nm the transitions between bands give a mean ε₂ of 35. Within that range their ε₂ is 46 at 0.5 eV, 37 at 0.75 eV, 36 at 1 eV, 33 at 1.25 eV and 31 at 1.5 eV.", "From 0.3 eV, the lowest energy that is looked at, to 2.33 eV, ε₁ is negative for one polarisation and positive for another. But to count as hyperbolic it has to be larger in size than ε₂ in both, and no such range is 0.05 eV wide. Within that stretch it comes nearest at 0.64 eV, where ε is −69 + 55i across c and 30 + 32i along c.", "These values are from the mean of the spectra on several k-meshes, whose plasma energies are 5.1, 5.1 and 5.3 eV."]}], "notes_on_the_results": {"notes": ["The free electrons' plasma energy is 5.06 eV (6.1 across c and 1.9 along c). The plasmon is given for light polarised across c, where the crystal conducts best. With the transitions between bands, the lowest plasmon lies at 14.01 eV, where that polarisation's ε₁ rises through zero and ε₂, with the free electrons' part, is 0.34.", "Up to 8 eV, the mean ε₂ of the transitions between bands has a local peak of 40 at 0.9 eV. For light polarised across c, the ε₂ of the transitions between bands is already over 1 at 0.3 eV, the lowest energy that is looked at, so no onset is given. A clear window, in which it stays under 1 just above the plasmon, is looked for only where the plasmon lies under 5 eV.", "At 633 nm, by axis, ε is −5.6 + 27i across c and 9.8 + 36i along c. Depending on the polarisation, it reflects 62% across c and 59% along c, a contrast of 3 points.", "The absorption of a small sphere of it in water has no strong, clear peak between 0.5 and 5 eV, but rises to 74 μm² per μm³ by 5 eV. The sphere's plasmon needs ε₁ near −3.5 and a small ε₂.", "From 0.53 eV to 0.69 eV the crystal is hyperbolic: ε₁ is negative for one polarisation and positive for another, and in both larger in size than ε₂. The loss matters least at 0.61 eV, where ε is −71 + 47i across c and 32 + 27i along c. Its lower end is set by the positive ε₁, and just beyond it ε is 26 + 26i along c. Its upper end is set by the negative ε₁, and just beyond it ε is −46 + 47i across c."]}, "run_times": {"this_property": ["Our DFT code, r²SCAN single point with independent-particle optics (10 atoms, 294 k-points, 147-point k-mesh for the optics, 148 bands, k·p interpolation between the k-points): 72 s on 4 vCPUs (AMD EPYC)."]}}